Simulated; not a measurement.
{"formula": "NdScSi", "space_group": "I4/mmm", "property": "magnetic ground state among collinear orders", "method": {"name": "r²SCAN", "program": "our DFT code", "known_error": "On metals with no moment on V to Ni or in an f shell in our tests, it told rightly whether a magnet has a net moment or is an antiferromagnet in 4 of 7, gave moments to 7 of 18 that have no magnetic order, and made weak magnets' moments several times too large. Its competing phases and elements may have used one too. Put on one zero, their energies agreed within 0.13 meV per atom in nine of ten, but about one magnetic run in fifty ended in another state."}, "notes": ["The moments are spins alone, and a site's is that within a sphere whose radius is about 0.4 of its atom's shortest bond.", "The polarisation is averaged over about 0.1 eV.", "Nd is calculated as trivalent, with its 4f electrons held in the core, so their moment and levels are left out. Its PAW file is pslibrary's, regenerated with an added f projector that was set by agreement with VASP.", "r²SCAN can give a metal moments that are too large, or that the real one lacks, and can choose the wrong order."], "caution": "Some of these results are doubtful; see the notes after them.", "values": {"magnetic_order_without_4f_moments": "ferromagnetic", "kind_of_order_is_decided_in_this_method": true, "net_moment_without_4f_moments_μB_per_formula_unit": 0.99, "magnetisation_without_4f_moments_T": 0.16, "site_moments_without_4f_moments_μB": {"Nd": 0.25, "Sc": 0.23, "Si": -0.05}, "spin_polarisation_at_fermi_level_percent_without_4f_moments": 44, "list_of_orders": [{"order": "parallel spins", "energy_meV_per_magnetic_atom": 0}, {"order": "spins opposed in all of the Nd–Nd pairs at 5.65 Å (no moment on Sc)", "energy_meV_per_magnetic_atom": 14.2}, {"order": "no moments", "energy_meV_per_magnetic_atom": 45}]}, "structure": {"cell": {"a": 4.295, "c": 15.926}, "sites": [["Nd", "4e", 0, 0, 0.1775], ["Sc", "4c", 0, 0.5, 0], ["Si", "4e", 0, 0, 0.379]], "relaxed_in": "r²SCAN", "starting_structure": "a calculated one from the Materials Project"}, "measured": ["The measured magnetic order is ferromagnetic, by neutron diffraction, at low temperature (Mahon et al., Inorganic Chemistry, 2019). The calculation holds the 4f electrons of Nd in the core, and so leaves out their moments.", "A real order can be non-collinear, or repeat over a longer distance than any of the few arrangements that are calculated."], "ground_state": {"method": "r²SCAN", "program": "our DFT code", "energy_above_hull_meV_per_atom": 0}, "notes_on_the_results": {"notes": ["By their coarse meshes of k-points, the list's energies can be several meV off.", "This is the lowest state found from 11 collinear starts. The list's distances and energies, per Nd or Sc atom, are from rougher runs with fewer k-points, on the structure relaxed from parallel spins. With the two compared states relaxed and with the full k-points, the best other state lies 13.4 meV per Nd or Sc atom higher."]}}